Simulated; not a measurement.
{"formula": "Ba3Ce2ZrAs6", "space_group": "C2/m", "property": "Bader charges", "method": {"name": "r²SCAN+rVV10, with Bader's analysis of the density", "program": "our DFT code", "known_error": "In our tests on over 100 crystals, our DFT code's and VASP's mean charges of an element differed by 0.01 e in the median, and by about 0.3 e at most, in perchlorates, where our DFT code's match a calculation with all the electrons."}, "notes": ["A Bader charge is not an oxidation state: in a salt it's usually smaller, and in an alloy it also counts how the atoms share the space.", "Our own script averages the atoms' charges, and gives any maximum of the density on a bond between two like atoms of a non-metal or metalloid to those atoms.", "The remaining notes are on the crystal's structure and ground state.", "r²SCAN leaves the 4f electron of trivalent Ce at the Fermi level, which can make an insulator a metal. A partly filled 4f shell has several states in r²SCAN, and a calculation can end in one that is up to 0.1 eV per atom above the lowest."], "caution": "The crystal's structure or ground state is in some doubt; see the notes after the results.", "structure": {"cell": {"a": 7.414, "b": 12.838, "c": 7.799, "beta": 108.48}, "sites": [["Ba", "2a", 0, 0, 0], ["Ba", "4g", 0, 0.3321, 0], ["Ce", "4h", 0, 0.1664, 0.5], ["Zr", "2d", 0, 0.5, 0.5], ["As", "4i", 0.2472, 0, 0.7047], ["As", "8j", 0.2284, 0.3394, 0.7036]], "relaxed_in": "r²SCAN+rVV10", "starting_structure": "a calculated one from the Alexandria database"}, "values": {"mean_charges_e": {"Ba": 1.29, "Ce": 1.66, "Zr": 1.83, "As": -1.51}, "mean_basin_volumes_Å3": {"Ba": 28.0, "Ce": 20.9, "Zr": 15.6, "As": 35.1}}, "ground_state": {"method": "r²SCAN+rVV10", "program": "our DFT code", "energy_above_hull_meV_per_atom": 22, "magnetic_order": "none"}, "notes_on_the_results": {"notes": ["The remaining notes are on the crystal's structure and ground state.", "In r²SCAN+rVV10, a gap as narrow as this crystal's is often half the real one, or less.", "Its Ce comes out tetravalent, with no moment, which is doubtful in a compound without N, O, F or Cl: in our tests Ce was trivalent in all 30 such compounds that had a gap and a measured structure, though most of their formulas ask for that. So the real crystal, if it exists, may have moments on Ce, and then a narrower gap or none, whatever the method's usual error."]}, "run_times": {"this_property": ["Our DFT code, r²SCAN+rVV10 single point with Bader charges (12 atoms, 5×5×5 k-mesh): 37 s on 16 vCPUs (Intel Xeon)."]}}